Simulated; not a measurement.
{"formula": "ZrTi4Co5", "space_group": "P4/mmm", "property": "electron–phonon coupling and superconductivity", "method": {"name": "An attempt at harmonic phonons and their coupling to the electrons by linear response in r²SCAN, without spin–orbit coupling, and then at the isotropic Eliashberg equations, with an assumed μ* of 0.13, the conventional value (arXiv:cond-mat/9604124), which we take at the phonons' root mean square energy", "program": "dft", "known_error": "In our tests on 39 superconductors it gave 0.3 to 5.5 times the measured transition temperature, and typically 1.3 times, on 20 its λ was typically 1.5 times the value inferred from experiment, and a few metals that hardly superconduct, or don't, got transitions of up to 12 K."}, "notes": ["The DFT code relaxed the crystal again in r²SCAN, where its volume is 3.8% smaller, its cell's proportions change by 3% and its atoms move by up to 0.18 Å. Linear response gave its harmonic phonons and their coupling to the electrons, on a mesh that stands for a supercell 12 Å wide. The electrons' smearing of 0.4 eV, with which the phonons were calculated, can hide a weak charge-density wave. For the sums over the Fermi surface, the phonons and their coupling were interpolated onto a much denser mesh.", "Spin fluctuations are left out, and if they are strong here they would lower the transition, or remove it.", "The remaining notes are on the crystal's structure and ground state.", "r²SCAN puts the magnetic metals Cr, Fe and Co too low in energy beside many of their compounds, so one that has been made can seem unstable, most of all where that element is among its competing phases.", "r²SCAN can give a metal moments that are too large, or that the real one lacks, and can choose the wrong order."], "caution": "Some of these results are doubtful; see the notes after them.", "structure": {"cell": {"a": 3.022, "c": 15.266}, "sites": [["Zr", "1a", 0, 0, 0], ["Ti", "2g", 0, 0, 0.208], ["Ti", "2g", 0, 0, 0.4028], ["Co", "1d", 0.5, 0.5, 0.5], ["Co", "2h", 0.5, 0.5, 0.1158], ["Co", "2h", 0.5, 0.5, 0.3061]], "relaxed_in": "r²SCAN", "starting_structure": "a calculated one from the Alexandria database"}, "values": {"electron_phonon_coupling_lambda": null, "superconducting_temperature_K": null}, "ground_state": {"method": "r²SCAN", "program": "dft", "energy_above_hull_meV_per_atom": 17, "magnetic_order": "ferromagnetic", "kind_of_order_is_decided_in_this_method": false}, "notes_on_the_results": {"notes": ["No value is given. The ground state has moments, which a run in PBEsol didn't keep, and this calculation is of the crystal without them.", "The run's numbers follow all the same. They may be far off.", "Coupling: λ = 0.73, with 1.12 states per eV per atom at r²SCAN's Fermi level. The density of states is averaged over much less than 0.1 eV, and a mean over that range differs from it. The phonons that couple have a logarithmic mean of 15.2 meV and a root mean square of 18.5 meV, so λ⟨ω²⟩ = 248 meV². That product goes inversely as the mass of the atoms that move, so it weighs light atoms most, and compares the strength of scattering only between crystals of like masses. The highest phonon is 42.4 meV.", "Phonons under 16.1 meV give half of λ. By wavevector, the 41% of the zone that couples most strongly gives half. The three lowest of the 30 branches give 28%. By the atoms that move, Zr gives 0.10, Ti gives 0.15 and Co gives 0.48.", "Transition: the isotropic Eliashberg equations give 4.9 K with an assumed repulsion of μ* = 0.13 at the phonons' root mean square energy, 6.5 K with 0.10 and 3.5 K with 0.16. McMillan's formula gives 5.2 K, and Allen and Dynes's 5.4 K.", "The anisotropic equations, which let the gap vary over the Fermi surface as it can in a clean crystal, and follow the density of states away from the Fermi level, give 6.0 K. At a quarter of that temperature, the middle 90% of the states at the Fermi level have gaps of 0.59 to 1.22 meV, a spread of 74% of their mean.", "The coupling makes the electrons 1 + λ = 1.73 times as heavy, and with that their heat capacity over the temperature is γ = 45.70 mJ/(mol K²) per formula unit. The bands alone give a plasma energy of E = 4.1 eV and a Fermi speed of v = 0.27 × 10⁶ m/s, in the mean over directions. Without defects, the London penetration depth is then ħc√(1 + λ)/E = 64 nm. Mitrović's fit gives a superconducting gap of Δ = 0.759 meV for the isotropic transition, and so a coherence length of ħv/(πΔ(1 + λ)) = 43.8 nm.", "With an eighth of the points on the mesh for the Fermi surface, λ comes out within 1%, and the transition within 0.1 K. The full mesh's density of states is within 3% of the converged one. The phonons' own mesh wasn't refined. At q = (0, 0, 0.5), q = (0.5, 0, 0.5) and q = (0.5, 0.5, 0.5) in the reciprocal axes of the cell that is given, where a distortion would double the primitive cell, the phonons are merely interpolated, so an instability there could be missed.", "The remaining notes are on the crystal's structure and ground state.", "The magnetic order is undecided, since the lowest states are too close to rank with confidence."]}, "run_times": {"this_property": ["r²SCAN single point, 2 runs (10 atoms): 9 s (64 k-points) and 27 s (676 k-points) on 4 vCPUs (Intel Xeon).", "r²SCAN relaxation (10 atoms, 288 k-points, 7 steps): 39 s on 4 vCPUs (Intel Xeon).", "r²SCAN DFPT electron–phonon coupling with its ground state, Boltzmann resistivity and Eliashberg equations (10 atoms, 432 k-points, 16-point q-mesh, 8,192-point fine k- and q-mesh): 23 min on 60 vCPUs (Intel Xeon).", "Together these used 23 vCPU-hours."]}}